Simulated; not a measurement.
{"fragment": "cyclo[CH2CH2CH2CHCH]", "formula": "C5H8", "face": "Ni(111)", "about": "Part of a network of reactions for the thermal atomic layer deposition of Ni on itself. The slab was cut from the crystal at rev-vdW-DF2's lattice (a = 3.497 Å), and is 6.1 Å thick, with its lowest 50% of atoms held. It's a magnet in rev-vdW-DF2, with up to 0.7 μB on an atom, and the learned potentials that proposed its structures take no spin. In rev-vdW-DF2's tests of this slab with Cl, CO and an adatom, a finer k-mesh than the energies' moved an energy of adsorption by up to 0.01 eV (0.8%), a wider cell (where the site was the same) by 0.007 eV (0.4%), and more held layers by 0.01 eV (0.6%), where the percentages are of those energies' mean size. r²SCAN+rVV10 makes the clean slab a stronger magnet than rev-vdW-DF2 does (0.81 μB an atom against 0.65), and can stand apart on it: counted from CH₄ and H₂, it puts a C atom 0.48 eV higher, against at most 0.13 on the pure metals without spin.", "method": "Plane-wave PAW DFT. rev-vdW-DF2 made the structures and vibrations, from starts that learned potentials proposed, and r²SCAN+rVV10, optB88-vdW and RPBE are single points on those structures. optB88-vdW is close kin to rev-vdW-DF2, so their agreement shows little, and RPBE has no dispersion, so it binds large fragments too weakly. A star marks what is adsorbed. Each fragment is alone in its cell on a clean face, where a film that grows is crowded and rough. Energies are electronic, with no zero-point energy unless they say so. The slab is Ni64, with its lowest 32 atoms held, in a cell of 0.85 nm² by 22.5 Å, with a dipole correction. Its k-mesh is 2×2 shifted for structures and 3×3 shifted for energies, which are extrapolated from a Gaussian smearing of 0.2 eV. Each energy had a search for lower electronic states. rev-vdW-DF2's also tested for a magnet, and the other methods have spin only where it found one. Free molecules and solids were relaxed in rev-vdW-DF2 too, in cells and meshes of their own, and each method has one cutoff for them and the slab. Atoms count as bonded within 1.22 times the sum of their covalent radii plus 0.1 Å, and hollows of different stacking aren't told apart. Wavenumbers are with the slab held still, so by the reduced mass the stretch of a bond to one of its atoms is too low, by up to about half where that atom is much the lighter.", "search": "The learned potential PET-MAD relaxed 112 starts, which were made by docking it at random sites. It then tried 96 changes to the lowest. Another learned potential relaxed 144 more starts. DFT relaxed 5 of the proposed structures.", "known_errors": ["Against 9 binding energies of H, O and small molecules on Ru, Rh and Ir, derived from measurements, the mean absolute error was 0.33 eV (29% of the mean size) in rev-vdW-DF2, 0.49 (43%) in r²SCAN+rVV10, 0.33 (29%) in optB88-vdW and 0.29 (25%) in RPBE. In rev-vdW-DF2, all of them were too strong. RPBE's error is mostly that of NH₃ and two alkanes, which it binds too weakly or not at all. In rev-vdW-DF2, 7 differences between them of over 0.2 eV (0.61 on average) were 25% off, and 100% had the right sign. So rev-vdW-DF2 missed our pass mark (0.2 eV and 25%, with differences under 50% off and 85% right in sign). Trends between faces are barely tested. No measured case had a halogen, a precursor or a large ligand, or was on Mo or a compound.", "A random 75 early fragments were searched again, about three times as hard and from another seed. In rev-vdW-DF2 that found a state over 0.1 eV lower (3% of a mean formation energy) in 6 of them, by at most 0.8 eV. The larger ones among them had had about 50 to 65 starts on PET-MAD, where later ones have 112."], "first_starts_that_became_something_else_on_PET-MAD": {"cyclo[CCCH2CH2CH2]* + 2 H*": 3, "cyclo[CCH2CH2CH2CH]* + H*": 3}, "adsorption_energy_eV": {"reaction": "cyclo[CH2CH2CH2CHCH](g) → cyclo[CH2CH2CH2CHCH]*", "rev-vdW-DF2": -1.13, "r²SCAN+rVV10": -1.35, "optB88-vdW": -1.09, "RPBE": 0.19, "range": "1.54 eV, 164% of their mean size (0.26 eV without RPBE)", "signs": "differ, but only by RPBE's"}, "formation_energy_eV": {"reaction": "5 CH4(g) → cyclo[CH2CH2CH2CHCH]* + 6 H2(g)", "rev-vdW-DF2": 3.68, "r²SCAN+rVV10": 4.08, "optB88-vdW": 3.71, "RPBE": 5.56, "range": "1.88 eV, 44% of their mean size (0.40 eV without RPBE)", "signs": "agree"}, "desorption": {"about": "Whole, by detailed balance with an ideal gas, assuming that every collision sticks with no barrier, on 15 sites a nm². It may react sooner. The adsorbate's atoms vibrate harmonically on a rigid slab, with imaginary modes and those under 50 cm⁻¹ raised to that, which understates the entropy of what is loosely bound.", "°C": [200, 300, 400], "rev-vdW-DF2_zero_point_change_on_adsorbing_eV": -0.04, "free_energy_of_adsorption_at_10_Pa_eV": {"rev-vdW-DF2": [0.15, 0.41, 0.68], "r²SCAN+rVV10": [-0.07, 0.2, 0.46], "optB88-vdW": [0.18, 0.45, 0.72]}, "log10_rate_constant_per_s": {"rev-vdW-DF2": [5.5, 7.6, 9.0], "r²SCAN+rVV10": [3.2, 5.7, 7.4], "optB88-vdW": [6.0, 7.9, 9.3], "range": [2.8, 2.2, 1.9]}, "unbound_at_this_structure_or_too_weakly_bound_for_a_rate_in": ["RPBE"]}, "in_rev-vdW-DF2": {"bonded": "C to 2 Ni; C to 1 Ni", "bonds_to_the_slab_Å": {"C1–Ni(s)": [2.09, 2.27], "C3–Ni(s)": [2.02]}, "own_bonds_Å": {"C1–C3": 1.44, "C3–C5": 1.52, "C5–C8": 1.54, "C1–C11": 1.53, "C8–C11": 1.54}, "bader_charge_e": -0.16, "bader_charges_e": {"C1": -0.2, "C3": -0.12, "C5": 0.04, "C8": 0.03, "C11": 0.02}, "work_function_eV": {"clean": 5.33, "with_it": 4.26}, "d_band_centre_of_the_bonded_atoms_when_clean_eV": -1.46, "moment_of_the_cell_μB": {"clean": 41.45, "with_it": 40.7}, "largest_move_of_a_slab_atom_Å": 0.19, "wavenumbers_cm-1": "62 69 97 156 187 233 299 428 573 683 798 804 822 873 893 912 974 993 1042 1053 1095 1144 1178 1209 1235 1252 1282 1333 1407 1409 1423 2663 2780 2824 2894 2907 2963 2996 2998", "poses_and_their_eV_above_it_on_the_structures_mesh": [["C to 2 Ni; C to 1 Ni", 0.0], ["C to 1 Ni (×2)", 0.01], ["C to 1 Ni (×2)", 0.11], ["C to 2 Ni; C to 1 Ni", 0.15]], "structure_Å": "C1 0.00 0.00 1.89; H2 -1.02 0.47 1.94; C3 1.12 0.86 2.14; H4 0.99 1.94 2.23; C5 2.11 0.17 3.06; H6 1.96 0.59 4.08; H7 3.16 0.33 2.80; C8 1.69 -1.31 3.02; H9 2.24 -1.83 2.20; H10 1.92 -1.85 3.95; C11 0.19 -1.29 2.69; H12 -0.14 -2.22 2.19; H13 -0.42 -1.21 3.61; Ni(s) -1.31 0.31 0.07; Ni(s) 1.17 0.33 0.19"}, "run_times": ["a search for a fragment's poses with the learned potential PET-MAD (77 atoms): 579 s on 16 vCPUs (AMD EPYC).", "relaxations with a learned potential, and not DFT (77 atoms): 15 s on one shared H100.", "rev-vdW-DF2 relaxation of a slab, 6 runs (64 to 77 atoms): 78 to 724 s each on 16 vCPUs (AMD EPYC, Intel Xeon).", "rev-vdW-DF2 single point on a slab, with a search for lower electronic states, 4 runs (64 to 77 atoms): 145 to 168 s each on 16 vCPUs (AMD EPYC, Intel Xeon).", "r²SCAN+rVV10 single point on a slab, with a search for lower electronic states, 2 runs (64 to 77 atoms): 468 to 550 s each on 16 vCPUs (AMD EPYC, Intel Xeon).", "optB88-vdW single point on a slab, with a search for lower electronic states, 2 runs (64 to 77 atoms): 158 to 339 s each on 16 vCPUs (AMD EPYC).", "RPBE single point on a slab, with a search for lower electronic states, 2 runs (64 to 77 atoms): 114 to 316 s each on 16 vCPUs (AMD EPYC, Intel Xeon).", "rev-vdW-DF2 force constants of an adsorbate by finite differences in the DFT code, 3 runs (77 atoms): 612 to 680 s each on 16 vCPUs (AMD EPYC, Intel Xeon)."]}